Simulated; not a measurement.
{"property": "core-level binding energies and their shifts (XPS)", "surface": "bare Rh(111)", "species": "What this step leaves on the surface.", "notation": "A star marks what is bound to the surface.", "molecules": ["SiH₄, silane"], "structure_from": "r²SCAN+rVV10 in our DFT code relaxed it, after a search with a learned potential. Nothing here shows that the step occurs, and the product may have lower forms.", "series": ["Core levels after a step on several surfaces: first SiH₄ dissociates at its bond to H; and in this step the fragment gives H to the face, changing the surface", "Core levels after a step on bare Rh(111): SiH₄ loses one H after another, the first as it arrives from the gas, changing the number of ligands already lost"], "slab": "The slab was cut from the bulk crystal, with 4 atomic layers. The lowest 2 are held at the bulk's places. Here its cell has 64 Rh, Si and 4 H in all, on 0.99 nm², which makes 1.01 of the added species per nm².", "definition": "A binding energy is the energy that takes one electron out of that atom's core shell, with the other electrons relaxed and the nuclei held, as in the main line of an X-ray photoelectron spectrum (XPS). It counts from the Fermi level. For a shift from a gas, the clean face's work function is added. A shift is this line less the other, so that a positive one is a higher binding energy. Its initial-state part is the change in the depth of the shell's Kohn–Sham level without a hole, and its final-state part is the rest, which is negative where the hole is better screened. Satellites, multiplets and vibrations are left out.", "method": "Plane-wave PAW DFT in VASP 6.6.1, in r²SCAN, RPBE and PBEsol, all on that one structure, with a cutoff of 450 eV, real-space projectors, Gaussian smearing of 0.15 eV, a Γ-centred 3×3 mesh, and the Coulomb kernel cut off across the vacuum. The PAW files are Rh, Si_GW and H. Each energy is the difference of two self-consistent total energies, with and without the hole (ΔSCF). The hole is spherical and has no spin, and the rest of the core is frozen. The runs have no spin. The electron goes to the Fermi level. Our own classical correction, for a charge and its mirror image with the calculated dipole, takes out the repulsion of the hole's periodic images. Charges are Bader's, from critic2, and count the hole's own. They're only a rough guide to a shift, since a hole makes its atom's basin swell, and the border between two atoms of one element moves easily. So a species' gain of Bader electrons overstates what the hole draws from the slab, most of all where its atom is bonded to the surface. A bond here is a distance within about 0.4 Å of the sum of two covalent radii. For H that is 0.3 Å, so a line's fragment may be named without an H that bridges to the surface.", "scale": "The calculation gives only differences, so each functional is made to match one measured line of each element, which no shift depends on: Si 2p3/2 at 107.1 eV in SiH4 gas (our estimate from the 107.3 eV that Ozaki et al., 2016 give for Si 2p, which we take for the doublet's centre); Rh 3d5/2 at 307.2 eV from the Fermi level in rhodium (as given by the X-Ray Data Booklet).", "known_errors": "Our lab check was on faces of metals, clean and with atoms or small molecules. r²SCAN missed 19 measured shifts of the substrate's own top atoms by 0.07 eV on average, or 20% of their mean size (RPBE by 0.06 eV and PBEsol by 0.06 eV), and by 0.1 at most, and had the right sign in 15 of the 15 of 0.2 eV or more. It missed 34 binding energies by 0.20 eV on average, or 0.05% (RPBE by 0.26 eV and PBEsol by 0.27 eV), and by 0.7 at most. In a change of those from one species or surface to another it missed by 0.29 eV, or 23% of the changes' mean size. That met our own marks. It had no case like this one, with such a species on this sort of substrate, so these values' errors may be larger. On the molecules by which we chose the PAW files, r²SCAN's shifts differed on average from those of all-electron PySCF, whose whole core relaxes, by 0.18 eV for Si (7%; 6 molecules; 0.11 eV in the final-state part alone). No all-electron calculation has tested the frozen core of Rh. In tests on Al, Cu or Ru, a line moved by 0.02 eV on average and 0.07 at most with the holes twice as far apart, at the same coverage (6 holes, in PBEsol); by 0.01 eV on average and 0.02 at most with a finer k-mesh (6 holes, in PBEsol); by 0.04 eV on average and 0.14 at most with a cutoff of 600 eV and exact projectors (6 holes, in r²SCAN). At the top of a tall species the holes' distance moved one by 0.11 eV. No thicker slab of a metal was tested. No shift of a surface species from a free molecule was checked against measurements, and such a one also has the error of the face's vacuum level. The lines are for this coverage, and include the field of the species in the other cells. In three PBEsol tests outside metals, a quarter of the coverage moved a line by 0.14 to 0.37 eV, or 14 to 27% of the species' change to the vacuum level. A line also depends on its structure: bonds 0.02 Å shorter moved one molecule's Hf 4f by 0.22 eV.", "substrate": {"about": "Its own lines are of a hole in a supercell of 64 atoms of the bulk crystal, at the slab's calculated lattice. The scales' crystals have lattices of their own, so even a pure metal's line can differ a little from the one that sets its scale.", "binding_energy_eV": {"Rh 3d5/2": {"r²SCAN": 307.22, "RPBE": 307.22, "PBEsol": 307.22}}, "clean_face's_work_function_eV": {"r²SCAN": 5.14, "RPBE": 4.97, "PBEsol": 5.29}, "work_function_with_the_species_in_r²SCAN_eV": 5.14}, "lines": [{"line": "Si 2p3/2", "atom": "Si1", "which_is": "Si, bonded to 3 Rh of the surface", "atoms_like_it_with_itself": 1, "bond_lengths_ang": {"surface Rh": [2.29, 2.29, 2.29]}, "height_over_the_clean_face's_outermost_heavy_atom_ang": 1.8, "binding_energy_eV": {"r²SCAN": 98.59, "RPBE": 98.7, "PBEsol": 98.87}, "shifts": [{"from": "free SiH4's Si bonded to 4 H", "eV": {"r²SCAN": -3.38, "RPBE": -3.43, "PBEsol": -2.94}, "initial-state_part_in_r²SCAN_eV": 1.01, "final-state_part_in_r²SCAN_eV": -4.39}], "in_r²SCAN": {"bader_charge_without_and_with_the_hole_e": [0.93, 0.21], "species'_gain_of_bader_electrons_with_the_hole": 1.72, "correction_for_the_hole's_images_already_included_eV": 0.0}}, {"line": "Rh 3d5/2", "atom": "Rh2", "which_is": "surface Rh bonded to H and 9 Rh, and to Si of the species", "atoms_like_it_with_itself": 3, "bond_lengths_ang": {"H": [1.8], "Rh": "2.68 to 2.76", "species Si": [2.29]}, "height_over_the_clean_face's_outermost_heavy_atom_ang": 0.1, "binding_energy_eV": {"r²SCAN": 306.99, "RPBE": 306.98, "PBEsol": 306.95}, "shifts": [{"from": "the substrate's own line", "eV": {"r²SCAN": -0.23, "RPBE": -0.24, "PBEsol": -0.27}, "initial-state_part_in_r²SCAN_eV": -0.45, "final-state_part_in_r²SCAN_eV": 0.22}], "in_r²SCAN": {"bader_charge_without_and_with_the_hole_e": [-0.3, -0.34], "correction_for_the_hole's_images_already_included_eV": 0.0}}, {"line": "Rh 3d5/2", "atom": "Rh3", "which_is": "surface Rh bonded to 2 H and 9 Rh", "atoms_like_it_with_itself": 1, "bond_lengths_ang": {"H": [1.84, 1.85], "Rh": "2.62 to 2.74"}, "height_over_the_clean_face's_outermost_heavy_atom_ang": 0.1, "binding_energy_eV": {"r²SCAN": 306.87, "RPBE": 306.87, "PBEsol": 306.85}, "shifts": [{"from": "the substrate's own line", "eV": {"r²SCAN": -0.35, "RPBE": -0.35, "PBEsol": -0.37}, "initial-state_part_in_r²SCAN_eV": -0.43, "final-state_part_in_r²SCAN_eV": 0.08}], "in_r²SCAN": {"bader_charge_without_and_with_the_hole_e": [0.04, -0.09], "correction_for_the_hole's_images_already_included_eV": 0.0}}, {"line": "Rh 3d5/2", "atom": "Rh4", "which_is": "surface Rh bonded to H and 9 Rh", "atoms_like_it_with_itself": 7, "bond_lengths_ang": {"H": [1.86], "Rh": "2.61 to 2.73"}, "height_over_the_clean_face's_outermost_heavy_atom_ang": 0.0, "binding_energy_eV": {"r²SCAN": 306.85, "RPBE": 306.84, "PBEsol": 306.83}, "shifts": [{"from": "the substrate's own line", "eV": {"r²SCAN": -0.37, "RPBE": -0.38, "PBEsol": -0.38}, "initial-state_part_in_r²SCAN_eV": -0.43, "final-state_part_in_r²SCAN_eV": 0.06}], "in_r²SCAN": {"bader_charge_without_and_with_the_hole_e": [-0.01, -0.13], "range_of_the_like_atoms'_initial-state_shifts_from_this_one_eV": [-0.1, 0.02], "correction_for_the_hole's_images_already_included_eV": 0.0}}], "agreement_of_the_functionals": {"shifts_whose_sign_they_agree_on": 4, "shifts_whose_sign_they_disagree_on": 0, "their_mean_span": "0.14 eV, or 13% of the shifts' mean size"}, "clean_face's_top_atoms'_binding_energies_in_r²SCAN_eV": ["Rh bonded to 9 Rh, 0.0 Å deep: 306.79", "Rh bonded to 12 Rh, 2.2 Å deep: 307.41"], "structure": {"about": "In Å, with z along the outward normal. The atoms with lines are numbered, and the rest of the species and the slab's nearest atoms follow.", "cell_ang": [[10.714, 0.0, 0.0], [-5.357, 9.279, 0.0], [0.0, 0.0, 19.0]], "atoms": ["Si1 0.00 0.00 0.00", "Rh2 -1.37 -0.79 -1.65", "Rh3 -8.00 -3.11 -1.70", "Rh4 -2.68 -3.13 -1.73", "H -2.71 -1.56 -0.72", "H -9.37 -3.90 -0.75", "H -7.98 -1.55 -0.71", "Rh 1.38 -0.78 -1.65", "Rh 0.00 1.59 -1.65", "Rh -3.99 -5.39 -1.73", "Rh -6.71 -5.39 -1.72", "Rh -2.68 -4.64 -3.91", "Rh -5.35 -3.09 -1.74", "Rh -1.34 -5.42 -1.75", "Rh -0.02 -3.12 -1.72", "Rh -4.01 -2.32 -3.90", "Rh -8.03 -4.63 -3.90", "Rh -6.70 -2.32 -3.90", "Rh -4.05 -0.76 -1.73", "Rh -1.32 -2.31 -3.90", "Rh -2.66 0.01 -3.90", "Rh -6.66 -0.76 -1.73", "Rh -9.37 -5.45 -1.73", "Rh -2.71 1.56 -1.75", "Rh -9.38 -2.31 -3.89", "Rh 0.00 0.00 -3.88", "H 0.01 3.13 -0.71", "Rh -2.64 -7.71 -1.75"]}, "run_times": ["the ground state of a slab in VASP, in PBEsol and then RPBE and then r²SCAN (69 atoms): 2,454 s on 16 vCPUs (AMD EPYC).", "a core hole of a slab in VASP, in PBEsol and then RPBE and then r²SCAN, 4 runs (69 atoms): 1,453 to 2,023 s each on 16 vCPUs (AMD EPYC, Intel Xeon)."]}